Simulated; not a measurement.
{"formula": "YSc2Al9", "space_group": "P4/mmm", "property": "electric field gradients and quadrupole couplings", "method": {"name": "r²SCAN", "program": "dft", "known_error": "In our tests on 74 crystals, 83 quadrupole couplings of various elements lay typically 10% from the measured ones, and within 25% four times in five, though small ones can be far off."}, "notes": ["The gradients are for atoms at rest. Vzz is the tensor's principal value of largest size. A coupling is the size of eQVzz/h, for the isotope's tabulated quadrupole moment Q (Stone, IAEA, INDC(NDS)-0833, 2021). A site's number counts its element's sites in the structure's order."], "caution": "Some of these results are doubtful; see the notes after them.", "values": {"sites": {"Y": {"Vzz_1e21_V_per_m2": 1.99, "asymmetry": 0.0}, "Sc": {"Vzz_1e21_V_per_m2": -0.4, "asymmetry": 0.0, "isotope": "45Sc", "quadrupole_coupling_size_MHz": 2.1, "highest_NQR_line_MHz": 0.451}, "Al1": {"Vzz_1e21_V_per_m2": 2.28, "asymmetry": 0.0, "Vzz_axis": "along c", "isotope": "27Al", "quadrupole_coupling_size_MHz": 8.1, "highest_NQR_line_MHz": 2.43}, "Al2": {"Vzz_1e21_V_per_m2": 1.92, "asymmetry": 0.01, "Vzz_axis": "at right angles to c", "isotope": "27Al", "quadrupole_coupling_size_MHz": 6.81, "highest_NQR_line_MHz": 2.04}, "Al3": {"Vzz_1e21_V_per_m2": 1.73, "asymmetry": 0.0, "Vzz_axis": "along c", "isotope": "27Al", "quadrupole_coupling_size_MHz": 6.14, "highest_NQR_line_MHz": 1.84}, "Al4": {"Vzz_1e21_V_per_m2": 1.94, "asymmetry": 0.05, "Vzz_axis": "at right angles to c", "isotope": "27Al", "quadrupole_coupling_size_MHz": 6.88, "highest_NQR_line_MHz": 2.06}}}, "structure": {"cell": {"a": 4.143, "c": 12.409}, "sites": [["Y", "1a", 0, 0, 0], ["Sc", "2g", 0, 0, 0.3369], ["Al", "1c", 0.5, 0.5, 0], ["Al", "2e", 0, 0.5, 0.5], ["Al", "2h", 0.5, 0.5, 0.3361], ["Al", "4i", 0, 0.5, 0.1742]], "relaxed_in": "r²SCAN", "starting_structure": "a calculated one from the Alexandria database"}, "ground_state": {"method": "r²SCAN", "program": "dft", "energy_above_hull_meV_per_atom": 15, "magnetic_order": "none"}, "notes_on_the_results": {"notes": ["By Löwdin's projections, Al1's p orbital along the axis of Vzz holds 0.61 electrons, and the two across it 0.75 each on average; Al2's p orbital along the axis of Vzz holds 0.65 electrons, and the two across it 0.80 each on average; Al4's p orbital along the axis of Vzz holds 0.63 electrons, and the two across it 0.77 each on average. These counts move charge from anions to cations, so they compare only between sites with like neighbours, and to about 0.03 electron. In our tests an imbalance of under 0.2 electron followed the gradient poorly.", "At Y and Sc, a coarser mesh of k-points may change the gradient by up to a quarter, or by 0.04 × 10²¹ V/m² where it is small."]}, "run_times": {"this_property": ["r²SCAN single point with electric field gradients (12 atoms, 864 k-points): 6 s on 16 vCPUs (AMD EPYC).", "r²SCAN single point with electric field gradients (12 atoms, 432 k-points): 10 s on 4 vCPUs (AMD EPYC).", "r²SCAN single point (12 atoms, 432 k-points): 15 s on 4 vCPUs (AMD EPYC).", "Together these used 3.3 vCPU-minutes."]}}